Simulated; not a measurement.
{"material": "amorphous SiO₂/largely crystalline HfO₂ with an oxide layer of 75% Ba and 25% Gd", "family": "dipole layers between amorphous silica and largely crystalline hafnia", "design": {"dopant": "Gd", "codopant": "Ba", "share": 75}, "added_cations_1e14_per_cm2": {"Ba": 5.44, "Gd": 1.81}, "method": "Learned potentials made this structure. NEP89 quenched the two films, and PET-MAD relaxed them, and then, with every mass set to 25 u, melted the middle of the stack at 5000 K, held it at 3200 K for 4.5 ps, cooled it to 1400 K in 9 ps and then to 100 K, and relaxed it. r²SCAN in VASP at 420 eV (PAW, Γ point, dipole correction) then relaxed it for up to 12 steps, towards 0.12 eV/Å. Atoms tagged 0 stayed where the potentials put them, and those tagged 2 moved as one body. A threshold shift is the vacuum step of a blank, which is the same stack with a layer of HfO₂, less this stack's. The learned potential is poor for open 4f shells, so it melted Y in place of Gd, and only the DFT relaxation tells the two apart. There Gd is trivalent, with its 4f electrons held in the core, so their levels are left out of the gap. Our DFT code has no PAW file of Eu, Gd or Yb with 4f in the core, so VASP calculated these cells. The undoped ones are our DFT code's.", "check_against_measurements": "This method missed its check: for six elements, differences between mean shifts were 0.32 V off, where 0.25 was allowed and predicting no change gives 0.44. That supports a large change's direction, and not its size. The other quantities are unchecked. No measured shift was compared for Ba. Measured with Gd alone, in other stacks: about −0.35 V from a cap of unknown dose, though +0.11 V without the gate's silicon overlayer (Caraveo-Frescas et al., Applied Physics Letters, 2012).", "limits": "There is no silicon channel, gate metal or fixed charge, and the layer was put at the interface by hand. The potentials have no explicit long-range electrostatics. PET-MAD's energies favour large dipoles more than r²SCAN's do, so it probably exaggerates differences between layers. The slab's free faces can set its gap. The melt's height is fixed by an assumed volume for each oxide, which the added thickness mostly repeats.", "note": "This is one small glass. Its step scatters from glass to glass by 0.6 to 1.2 V, depending on the layer, so only the mean of many is a prediction. A state's shares are of its weight inside VASP's PAW spheres, and another division would give other shares.", "zero_of_the_shifts": "The blank only adds HfO₂ to HfO₂, which should shift nothing, yet its vacuum step lies 0.26 ± 0.05 V from that of the stack with no layer, for an unknown cause. So the zero of these shifts is unsure by about that much, and those from the blank were mostly more negative than the measured ones.", "threshold_shift_of_all_cells_V": {"mean": -1.005, "standard_error": 0.079, "cells": 126, "mean_from_the_stack_with_no_layer": -0.74}, "r2SCAN": {"vacuum_step_hafnia_less_silica_eV": -0.536, "slab_gap_eV": 3.903, "highest_filled_state_shares": {"O": 0.9, "Si": 0.0, "Hf": 0.06, "Ba": 0.04, "Gd": 0.0}, "lowest_empty_state_shares": {"O": 0.14, "Si": 0.0, "Hf": 0.86, "Ba": 0.0, "Gd": 0.0}, "threshold_shift_V": -1.16, "largest_force_left_eV_per_angstrom": 0.281, "dopants": {"Ba": {"effective_coordination_number": 5.54, "oxygen_bond_angstrom": 2.707, "share_of_its_oxygens_on_Si": 0.56, "share_of_its_oxygens_on_Hf": 0.52}, "Gd": {"effective_coordination_number": 5.3, "oxygen_bond_angstrom": 2.277, "share_of_its_oxygens_on_Si": 0.3, "share_of_its_oxygens_on_Hf": 0.6}}, "Si_O_Si_bridges": 43, "oxygens_on_one_Si": 10, "O_O_bonds": 0}, "structure_from_the_learned_potentials": {"cell_angstrom": [10.5, 10.5, 30.0], "elements": "O O O O O Si Si O O O O O O O Si O O Si O O O Si Si Si Si O O Si O O O Si O Si O O O O O O O Si O O O Si O Si O O Si Si O O Si O Si O O Si Si O O O Si O Si O O Si O Si O O O O Hf Hf O Hf Hf O O O O O O O O Hf O O Hf Hf O Hf O Hf Hf O O O Hf O Hf Hf O Hf O Hf O O O O Hf O Hf Hf O Hf O Hf O Hf O O O O O O O O O O O O O O O Hf Hf Hf O O Ba Ba O O Ba O Ba O O O Gd Gd O O Ba O Ba", "tags": "00010000110000011110000101110100111110010010011010111110110100111001111021121221221111122221212221111121122211212212122211121112221211222121211211111111111111111", "positions_angstrom": [[8.595, 2.858, 5.413], [7.49, 2.323, 7.723], [4.572, 2.184, 8.008], [5.928, 8.223, 12.86], [8.938, 7.068, 8.664], [7.246, 3.088, 6.314], [4.482, 1.883, 6.418], [7.182, 4.684, 6.597], [7.506, 3.429, 12.043], [3.348, 2.246, 10.242], [0.291, 10.341, 8.078], [3.583, 8.041, 5.961], [9.866, 8.601, 6.371], [5.073, 6.066, 6.525], [10.054, 2.414, 6.015], [9.995, 4.181, 12.085], [1.081, 3.965, 14.196], [4.739, 2.51, 9.566], [5.197, 6.447, 11.057], [5.875, 2.416, 5.734], [7.478, 7.368, 6.563], [3.532, 6.531, 6.565], [8.811, 2.454, 8.645], [5.659, 7.999, 11.301], [6.568, 6.095, 7.1], [8.822, 3.664, 9.706], [2.123, 9.985, 10.516], [5.177, 1.197, 14.69], [2.935, 6.519, 8.086], [3.146, 4.966, 10.348], [10.207, 0.818, 5.677], [3.209, 9.513, 6.549], [5.212, 2.099, 16.05], [1.511, 6.736, 11.095], [8.609, 0.951, 15.362], [7.232, 10.47, 17.354], [8.992, 1.142, 9.559], [2.65, 5.409, 5.751], [6.499, 6.269, 8.721], [5.322, 4.091, 9.527], [4.184, 0.282, 6.173], [2.167, 3.931, 6.292], [0.98, 5.896, 9.77], [8.343, 9.506, 8.19], [10.048, 2.59, 7.625], [7.709, 6.759, 9.699], [4.939, 4.027, 12.075], [9.527, 10.202, 9.087], [8.192, 5.789, 10.92], [0.786, 3.398, 5.589], [4.716, 4.962, 10.75], [7.627, 10.281, 15.776], [9.947, 9.469, 10.434], [4.72, 9.047, 10.43], [0.331, 5.061, 13.288], [2.064, 4.099, 7.927], [3.214, 8.99, 9.781], [8.008, 8.743, 15.385], [1.741, 9.798, 5.953], [8.638, 4.234, 11.203], [8.673, 8.107, 7.395], [3.147, 9.31, 8.151], [2.75, 7.558, 10.422], [0.546, 0.079, 12.593], [0.796, 9.594, 11.392], [3.262, 2.797, 5.888], [2.335, 5.307, 8.998], [7.154, 8.052, 10.541], [5.881, 1.901, 10.633], [6.019, 2.771, 12.006], [5.649, 1.934, 13.325], [0.245, 10.005, 6.487], [3.881, 2.779, 24.52], [7.898, 2.773, 20.011], [4.828, 7.825, 18.792], [1.439, 2.779, 24.581], [8.872, 1.11, 20.496], [2.588, 4.528, 24.155], [9.089, 8.028, 22.566], [0.774, 9.821, 19.053], [0.0, 6.277, 23.056], [9.129, 9.783, 24.517], [5.113, 6.29, 20.954], [2.173, 8.334, 19.466], [3.818, 7.06, 15.521], [4.734, 9.744, 20.757], [2.71, 3.095, 19.902], [9.129, 2.782, 24.519], [6.687, 2.78, 24.574], [2.588, 1.028, 24.154], [6.368, 1.03, 22.756], [6.522, 6.518, 16.638], [7.834, 4.53, 24.148], [4.064, 4.488, 20.369], [1.439, 9.776, 24.579], [0.002, 2.78, 23.05], [9.091, 1.036, 22.563], [0.847, 2.648, 18.828], [3.776, 1.276, 20.42], [7.39, 8.054, 18.773], [2.654, 6.032, 20.414], [10.117, 8.01, 18.83], [2.588, 8.027, 24.156], [8.086, 4.999, 18.402], [1.022, 6.439, 19.36], [5.25, 6.28, 23.046], [6.364, 4.53, 22.757], [7.835, 8.029, 24.148], [4.949, 4.812, 18.621], [3.634, 0.809, 16.951], [3.841, 1.03, 22.569], [7.724, 6.244, 20.519], [6.688, 6.281, 24.572], [3.881, 9.782, 24.526], [8.707, 8.047, 20.386], [3.84, 8.034, 22.57], [3.828, 7.816, 20.528], [7.838, 1.03, 24.146], [1.116, 1.029, 22.765], [0.004, 9.778, 23.05], [10.196, 6.443, 20.948], [8.916, 4.558, 20.301], [5.053, 2.784, 20.974], [5.25, 2.78, 23.048], [1.922, 9.995, 17.224], [0.205, 4.6, 19.247], [10.319, 2.668, 20.888], [1.114, 4.531, 22.769], [1.441, 6.278, 24.587], [3.884, 6.28, 24.523], [10.195, 9.728, 20.888], [6.689, 9.781, 24.574], [4.755, 9.49, 16.899], [1.981, 0.676, 19.818], [9.086, 4.536, 22.564], [3.837, 4.534, 22.566], [9.129, 6.279, 24.528], [2.354, 2.279, 17.336], [1.116, 8.024, 22.768], [6.055, 9.612, 18.766], [5.25, 9.781, 23.051], [6.453, 6.195, 18.617], [10.007, 0.912, 18.799], [6.366, 8.031, 22.758], [9.248, 6.524, 16.537], [8.726, 8.316, 12.897], [6.213, 10.422, 14.844], [0.725, 7.994, 11.803], [1.888, 2.361, 12.019], [1.556, 5.727, 12.362], [7.593, 2.686, 17.341], [7.564, 10.041, 20.253], [4.756, 0.905, 18.698], [10.259, 3.003, 17.238], [3.055, 8.05, 17.223], [5.655, 8.039, 15.221], [3.613, 0.729, 14.788], [9.848, 6.138, 13.948], [3.179, 4.634, 16.095], [1.622, 6.344, 17.45], [0.487, 1.547, 15.357]]}, "structure_after_r2SCAN": {"cell_angstrom": [10.5, 10.5, 30.0], "elements": "O O O O O Si Si O O O O O O O Si O O Si O O O Si Si Si Si O O Si O O O Si O Si O O O O O O O Si O O O Si O Si O O Si Si O O Si O Si O O Si Si O O O Si O Si O O Si O Si O O O O Hf Hf O Hf Hf O O O O O O O O Hf O O Hf Hf O Hf O Hf Hf O O O Hf O Hf Hf O Hf O Hf O O O O Hf O Hf Hf O Hf O Hf O Hf O O O O O O O O O O O O O O O Hf Hf Hf O O Ba Ba O O Ba O Ba O O O Gd Gd O O Ba O Ba", "tags": "00010000110000011110000101110100111110010010011010111110110100111001111021121221221111122221212221111121122211212212122211121112221211222121211211111111111111111", "positions_angstrom": [[8.595, 2.858, 5.413], [7.49, 2.323, 7.723], [4.572, 2.184, 8.008], [5.905, 8.239, 12.773], [8.938, 7.068, 8.664], [7.246, 3.088, 6.314], [4.482, 1.883, 6.418], [7.182, 4.684, 6.597], [7.614, 3.427, 12.075], [3.479, 2.229, 10.322], [0.291, 10.341, 8.078], [3.583, 8.041, 5.961], [9.866, 8.601, 6.371], [5.073, 6.066, 6.525], [10.054, 2.414, 6.015], [10.107, 4.152, 11.943], [1.136, 3.918, 14.081], [4.803, 2.544, 9.541], [5.174, 6.521, 10.935], [5.875, 2.416, 5.734], [7.478, 7.368, 6.563], [3.532, 6.531, 6.565], [8.811, 2.454, 8.645], [5.656, 8.05, 11.214], [6.568, 6.095, 7.1], [8.776, 3.696, 9.657], [2.103, 10.007, 10.545], [4.953, 1.246, 14.472], [2.935, 6.519, 8.086], [3.163, 4.972, 10.332], [10.207, 0.818, 5.677], [3.209, 9.513, 6.549], [4.882, 2.192, 15.8], [1.539, 6.756, 11.08], [8.245, 1.132, 15.166], [6.883, 10.574, 17.118], [9.001, 1.146, 9.56], [2.65, 5.409, 5.751], [6.499, 6.269, 8.721], [5.308, 4.144, 9.428], [4.184, 0.282, 6.173], [2.167, 3.931, 6.292], [0.991, 5.919, 9.76], [8.343, 9.506, 8.19], [10.048, 2.59, 7.625], [7.712, 6.76, 9.697], [5.101, 4.142, 11.993], [9.527, 10.202, 9.087], [8.193, 5.795, 10.924], [0.786, 3.398, 5.589], [4.742, 5.018, 10.669], [7.368, 10.378, 15.567], [9.942, 9.454, 10.421], [4.717, 9.124, 10.389], [0.401, 5.011, 13.161], [2.064, 4.099, 7.927], [3.2, 9.033, 9.781], [7.88, 8.882, 15.214], [1.741, 9.798, 5.953], [8.696, 4.244, 11.171], [8.673, 8.107, 7.395], [3.147, 9.31, 8.151], [2.761, 7.594, 10.405], [0.484, 0.039, 12.619], [0.763, 9.581, 11.403], [3.262, 2.797, 5.888], [2.335, 5.307, 8.998], [7.161, 8.082, 10.489], [6.051, 2.01, 10.518], [6.107, 2.836, 11.928], [5.546, 1.972, 13.148], [0.245, 10.005, 6.487], [3.491, 2.948, 24.149], [7.528, 2.901, 19.753], [4.43, 7.941, 18.43], [1.049, 2.947, 24.209], [8.525, 1.247, 20.144], [2.198, 4.696, 23.784], [8.699, 8.196, 22.195], [0.402, 9.986, 18.692], [-0.39, 6.446, 22.685], [8.739, 9.952, 24.145], [4.742, 6.446, 20.585], [1.787, 8.508, 19.132], [3.555, 7.146, 15.205], [4.366, 9.9, 20.384], [2.324, 3.271, 19.529], [8.739, 2.951, 24.148], [6.297, 2.949, 24.202], [2.198, 1.196, 23.783], [5.978, 1.199, 22.384], [6.269, 6.536, 16.375], [7.444, 4.698, 23.776], [3.665, 4.652, 20.035], [1.049, 9.945, 24.208], [-0.388, 2.948, 22.679], [8.701, 1.205, 22.191], [0.47, 2.846, 18.477], [3.382, 1.448, 20.072], [6.954, 8.2, 18.503], [2.284, 6.206, 20.086], [9.743, 8.175, 18.499], [2.198, 8.195, 23.785], [7.681, 5.05, 18.159], [0.65, 6.637, 19.068], [4.86, 6.449, 22.675], [5.974, 4.699, 22.385], [7.445, 8.198, 23.777], [4.579, 4.956, 18.298], [3.27, 0.942, 16.642], [3.451, 1.199, 22.197], [7.377, 6.4, 20.187], [6.298, 6.449, 24.2], [3.491, 9.951, 24.154], [8.334, 8.213, 20.039], [3.45, 8.202, 22.198], [3.451, 7.969, 20.164], [7.448, 1.199, 23.774], [0.726, 1.198, 22.393], [-0.386, 9.946, 22.678], [9.822, 6.623, 20.613], [8.553, 4.688, 19.995], [4.645, 2.955, 20.615], [4.86, 2.948, 22.676], [1.521, 10.161, 16.853], [-0.177, 4.802, 18.924], [9.96, 2.839, 20.518], [0.724, 4.699, 22.398], [1.051, 6.446, 24.216], [3.494, 6.449, 24.152], [9.831, 9.911, 20.519], [6.299, 9.949, 24.203], [4.372, 9.663, 16.614], [1.61, 0.83, 19.464], [8.696, 4.704, 22.192], [3.447, 4.702, 22.195], [8.739, 6.448, 24.156], [1.971, 2.4, 17.008], [0.726, 8.193, 22.396], [5.644, 9.756, 18.474], [4.86, 9.949, 22.679], [6.11, 6.325, 18.359], [9.667, 1.108, 18.415], [5.976, 8.2, 22.386], [9.143, 6.147, 16.325], [8.697, 8.264, 12.881], [5.942, 10.451, 14.649], [0.724, 7.984, 11.794], [2.2, 2.097, 12.265], [1.643, 5.748, 12.338], [7.174, 2.769, 17.117], [7.211, 10.209, 19.915], [4.357, 1.08, 18.368], [9.871, 3.305, 16.907], [2.649, 8.182, 16.83], [5.46, 8.078, 15.025], [3.362, 0.855, 14.418], [9.851, 6.044, 13.8], [3.095, 4.712, 15.92], [1.279, 6.434, 17.174], [0.116, 1.665, 15.119]]}, "run_times": ["melt and quench of 2 cells with the learned potential PET-MAD, 64 runs (161 atoms): 1,948 to 7,378 s each on 4 vCPUs (AMD EPYC, Intel Xeon).", "r²SCAN relaxation in VASP, 126 runs (161 atoms): 1,208 to 7,001 s each on 16 vCPUs (AMD EPYC, Intel Xeon).", "HSE06 single point in VASP, 4 runs (161 atoms): 1,937 to 2,268 s each on 16 vCPUs (AMD EPYC)."]}